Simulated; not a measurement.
{"formula": "FeAuAl2", "space_group": "P4/mmm", "property": "electric field gradients and quadrupole couplings", "method": {"name": "r²SCAN", "program": "dft", "known_error": "These runs use the DFT code's usual PAW data, as the ground state did."}, "notes": ["The gradients are for atoms at rest. Vzz is the tensor's principal value of largest size. A coupling is the size of eQVzz/h, for the isotope's tabulated quadrupole moment Q (Stone, IAEA, INDC(NDS)-0833, 2021).", "Spin–orbit coupling is left out, which can move the gradients at and beside Au. In our tests it moved some heavy elements' by next to nothing, and Bi's in Bi₂Se₃ by over half.", "The gradients are those of the magnetic state, whose order, uneven filling of the orbitals or slight distortion can give a site a gradient or an asymmetry that the structure's symmetry forbids. Where it makes a site's atoms differ, the largest is given. An NQR line leaves out the hyperfine field of that order, which would split it.", "The remaining notes are on the crystal's structure and ground state.", "r²SCAN puts the magnetic metals Cr, Fe and Co too low in energy beside many of their compounds, so one that has been made can seem unstable, most of all where that element is among its competing phases.", "r²SCAN can give a metal moments that are too large, or that the real one lacks, and can choose the wrong order."], "caution": "Some of these results are doubtful; see the notes after them.", "values": {"sites": {"Fe": {"Vzz_1e21_V_per_m2": -0.24, "asymmetry": 0.0}, "Au": {"Vzz_1e21_V_per_m2": 18.4, "asymmetry": 0.0, "Vzz_axis": "along c", "isotope": "197Au", "quadrupole_coupling_size_MHz": 243, "highest_NQR_line_MHz": 121}, "Al": {"Vzz_1e21_V_per_m2": -1.0, "asymmetry": 0.86, "isotope": "27Al", "quadrupole_coupling_size_MHz": 3.54, "highest_NQR_line_MHz": 0.96}}}, "structure": {"cell": {"a": 4.145, "c": 3.311}, "sites": [["Fe", "1a", 0, 0, 0], ["Au", "1c", 0.5, 0.5, 0], ["Al", "2e", 0, 0.5, 0.5]], "relaxed_in": "r²SCAN", "starting_structure": "a calculated one from the Alexandria database"}, "ground_state": {"method": "r²SCAN", "program": "dft", "energy_above_hull_meV_per_atom": 91, "magnetic_order": "antiferromagnetic"}, "notes_on_the_results": {"notes": ["By Löwdin's projections in the DFT code, Au's d orbitals hold 9.55 electrons, and dxy + dx²−y² − (dxz + dyz)/2 − dz² is −0.01, with z along the axis of Vzz. These counts move charge from anions to cations, so they compare only between sites with like neighbours, and to about 0.03 electron. A positive imbalance makes Vzz more positive, but uneven p orbitals, which aren't counted, often outweigh it.", "The gradient at Au is less sure than the known error says. Those of linear gold(I) were 11 to 38% too small, and those of square-planar gold(III) up to 1.9 mm/s off, most of all where the measured one is near zero.", "At Fe and Al, a coarser mesh of k-points may change the gradient by up to a quarter, or by 0.04 × 10²¹ V/m² where it is small.", "Where the asymmetry is near 1, Vzz's sign and axis say little."]}, "run_times": {"this_property": ["r²SCAN single point with electric field gradients (8 atoms, 16×16×16 k-mesh, spin-polarised): 1.9 min on 4 vCPUs (Intel Xeon).", "r²SCAN single point with electric field gradients on a coarser k-mesh as a check (8 atoms, 12×12×12 k-mesh, spin-polarised): 3.2 min on 4 vCPUs (Intel Xeon).", "r²SCAN single point (8 atoms, 720 k-points, spin-polarised): 37 s on 4 vCPUs (Intel Xeon).", "Together these used 23 vCPU-minutes."]}}